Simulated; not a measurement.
{"formula": "Cr", "space_group": "Im-3m", "property": "sound speeds, the Debye temperature, and rough estimates of the thermal conductivity", "method": {"name": "Christoffel's equation for sound, starting from the crystal as relaxed in SCAN", "program": "VASP 6.6.1", "in_general": "The elastic constants, from strained cells in the ground state's own method, give the speeds and the Debye temperature. Cahill's model gives the conductivity of a glass, and Slack's formula a rough one for the crystal, with no scattering calculated and the anharmonicity guessed from Poisson's ratio. In our test on 51 measured crystals, with r²SCAN's elastic constants, Slack's was typically off by a factor of 2.6, either way. The ground state's own program gives the stresses. Our own scripts fit the elastic constants to them, and apply the published formulas."}, "caution": "Some of these results are doubtful; see the notes after them.", "structure": {"cell": {"a": 2.925}, "sites": [["Cr", "2a", 0, 0, 0]], "relaxed_in": "SCAN", "starting_structure": "a measured one from the Crystallography Open Database"}, "values": {"longitudinal_sound_speed_of_a_polycrystal_in_km/s": null, "shear_sound_speed_of_a_polycrystal_in_km/s": null, "Debye_mean_of_the_sound_speeds_in_km/s": null, "highest_sound_speed_in_any_direction_in_km/s": null, "lowest_sound_speed_in_any_direction_in_km/s": null, "acoustic_impedance_of_a_polycrystal_in_MRayl": null, "Debye_temperature_from_the_elastic_constants_in_K": null, "least_lattice_thermal_conductivity_at_300_K_by_Cahill's_model_in_W/(m_K)": null, "lattice_thermal_conductivity_at_300_K_by_Slack's_formula_in_W/(m_K)": null}, "notes_on_the_results": {"notes": ["Sound, from the elastic constants by VASP's SCAN: not settled. A strained cell lies 1.9 meV per atom lower than it would if its stress were linear in the strain, so the stresses give no reliable elastic constants. That can happen where a strain lets an open shell's orbitals or spins settle into another state, or where the crystal is near an instability."]}, "run_times": {"this_calculation": ["The learned potential PET-OMat, finite-difference Hessian to precondition DFT's relaxation, 3 runs (2 atoms): 1 s each on 4 vCPUs (AMD EPYC), summing to 3 s.", "VASP, SCAN relaxation in a fixed cell for the elastic constants, 2 runs (2 atoms, 28×28×28 k-mesh, spin-polarised, 1 step): 9.7 min each on 32 vCPUs (AMD EPYC).", "VASP, SCAN relaxation in a fixed cell for the elastic constants (2 atoms, 28×28×28 k-mesh, spin-polarised, 1 step): 3.0 min on 16 vCPUs (AMD EPYC).", "Together these used 11 vCPU-hours."]}}